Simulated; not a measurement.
{"formula": "Y5Si3N9", "space_group": "Cmce", "property": "orbital make-up of the electronic states", "method": {"name": "r²SCAN, with Löwdin's projections of the states", "program": "our DFT code", "known_error": "In our tests on 61 crystals, our DFT code and VASP agreed within 0.05 eV on a centre and 1 point on a share nine times in ten, but another choice of orbitals often changes a share by 10 to 60% of itself, and typically moves a centre by 0.1 eV, or by 0.3 for an early metal's d and 0.7 for a metal's p."}, "notes": ["Our DFT code projects the states on free atoms' orbitals, made orthogonal by Löwdin's method, and our own script averages over energy, so counts and shares are approximate.", "A shell's centre is the mean energy of the middle 80% of its filled states, over all its element's atoms, and its marks are the means around their 10% and 90% points. Its count includes its share of the bonds, so a formally empty shell has one too.", "What a shell has below the lowest energy that is counted, as in the 2s bands of N, O and F, is left out, so its count can be short.", "Energies are from the valence-band top, and states are counted down to −12 eV. A shell may have gaps between its marks, so its centre is a mean and needn't be a level. Weight in a distant band can pull a mark far out, and the centre too.", "The shares of the highest filled and the lowest empty state are means over any states that are degenerate with them. Those within 0.3 eV can differ, since a flatter band nearby can outweigh that state.", "The rest of the states lies in shells that aren't named, such as most elements' outer s, or in no orbital, as between the atoms. Most metals' empty p shells aren't projected on, so their neighbours' counts and shares take in part of that weight.", "The d shell of Y is wide enough to take in part of the neighbours' states, so its weight in the filled states can be too high.", "The remaining notes are on the crystal's structure and ground state.", "The gap in r²SCAN is typically 20 to 30% too narrow, by our tests."], "structure": {"cell": {"a": 10.281, "b": 10.913, "c": 15.314}, "sites": [["Y", "8d", 0.2053, 0, 0], ["Y", "8f", 0, 0.004, 0.1692], ["Y", "8f", 0, 0.01, 0.6093], ["Y", "16g", 0.2073, 0.2368, 0.3694], ["Si", "8e", 0.25, 0.4626, 0.25], ["Si", "8f", 0, 0.2374, 0.7243], ["Si", "8f", 0, 0.2433, 0.5156], ["N", "8f", 0, 0.1337, 0.9443], ["N", "8f", 0, 0.1481, 0.2997], ["N", "8f", 0, 0.2062, 0.1211], ["N", "16g", 0.1264, 0.1403, 0.738], ["N", "16g", 0.1346, 0.1451, 0.5026], ["N", "16g", 0.2307, 0.0364, 0.1519]], "relaxed_in": "r²SCAN", "starting_structure": "a calculated one from the Materials Project"}, "values": {"filled_shells": {"Y 4d": {"electrons_per_atom": 1.4, "centre_eV": -2.86, "lower_mark_eV": -5.1, "upper_mark_eV": -1.2}, "Si 3p": {"electrons_per_atom": 1.1, "centre_eV": -4.91, "lower_mark_eV": -7.3, "upper_mark_eV": -2.7}, "N 2p": {"electrons_per_atom": 4.4, "centre_eV": -2.78, "lower_mark_eV": -5.8, "upper_mark_eV": -0.9}}, "shares_within_0.3_eV_of_the_valence_band_top_percent": {"N 2p": 91, "Y 4d": 6, "Si 3p": 1, "the rest": 3}, "shares_within_0.3_eV_of_the_conduction_band_bottom_percent": {"Y 4d": 81, "N 2p": 8, "Si 3p": 3, "the rest": 8}, "shares_of_the_highest_filled_state_percent": {"N 2p": 92, "Y 4d": 5, "the rest": 3}, "shares_of_the_lowest_empty_state_percent": {"Y 4d": 82, "N 2p": 7, "Si 3p": 3, "the rest": 8}}, "ground_state": {"method": "r²SCAN", "program": "our DFT code", "energy_above_hull_meV_per_atom": 75, "magnetic_order": "none"}, "run_times": {"this_property": ["Our DFT code, r²SCAN single point with density of states (68 atoms, 48 k-points, 256-point k-mesh for the density of states): 3.8 min on 16 vCPUs (AMD EPYC)."]}}